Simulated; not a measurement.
{"formula": "Ta4Nb3Fe", "space_group": "P4/mmm", "property": "relaxed structure and formation energy", "method": {"name": "r²SCAN", "program": "dft", "known_error": "On magnetic metals in our tests, it missed measured formation enthalpies by 0.08 eV per atom and volumes by 2% on average. Its competing phases and elements may have used any of our builds. Put on one zero, their energies agreed within 0.13 meV per atom in nine of ten, but about one magnetic run in fifty ended in another state."}, "notes": ["A learned potential took the relaxation's first steps, and DFT finished it. No distortion of lower symmetry was looked for, except any that an order of spins or orbitals brings, so the crystal may be unstable against one.", "The values with spin–orbit coupling rest on a further run, with no atom moved and the spins started along c. All the others leave it out.", "The hull is built from a list of measured and predicted phases of these elements, in the same method. Most of those were relaxed by a learned potential and then loosely by DFT, which in a few left the potential's cell as it was.", "In our tests the cohesive energies of 22 transition metals missed by 0.4 eV per atom on average, and a compound carries its elements' errors in proportion.", "The states at the Fermi level are averaged over about 0.1 eV.", "A label such as Ta1 counts that element's sites, in the structure's order.", "The formation energy is relative to bcc Ta, bcc Nb and ferromagnetic bcc Fe.", "Our list of phases has no other structure of this formula, so none was compared.", "r²SCAN puts the magnetic metals Cr, Fe and Co too low in energy beside many of their compounds, so one that has been made can seem unstable, most of all where that element is among its competing phases. In our tests, the formation energies of CoSb, Co₂P, Zr₂Co, HfCo₂, FeGe, FeSi and Cr₃Si lay about 0.1 to 0.2 eV per atom above measured ones, but those of Pt's alloys with Cr or Fe (CrPt₃, FePt, FePt₃ and Fe₃Pt) lay about as far below.", "r²SCAN can give a metal moments that are too large, or that the real one lacks, and can choose the wrong order."], "caution": "Some of these results are doubtful; see the notes after them.", "structure": {"cell": {"a": 3.242, "c": 13.051}, "sites": [["Ta", "2g", 0, 0, 0.1307], ["Ta", "2g", 0, 0, 0.3864], ["Nb", "1c", 0.5, 0.5, 0], ["Nb", "2h", 0.5, 0.5, 0.2568], ["Fe", "1d", 0.5, 0.5, 0.5]], "relaxed_in": "r²SCAN", "before_relaxation": {"source": "a calculated one from the Alexandria database", "space_group": "P4/mmm", "cell": {"a": 3.25, "c": 13.121}, "sites": [["Ta", "2g", 0, 0, 0.1308], ["Ta", "2g", 0, 0, 0.3868], ["Nb", "1c", 0.5, 0.5, 0], ["Nb", "2h", 0.5, 0.5, 0.2577], ["Fe", "1d", 0.5, 0.5, 0.5]]}}, "values": {"formation_energy_eV_per_atom": 0.012, "energy_above_hull_meV_per_atom": 41, "cohesive_energy_eV_per_atom": 6.96, "band_gap_eV": 0.0, "states_at_fermi_level_per_eV_per_atom": 1.05, "unenhanced_sommerfeld_coefficient_mJ_per_K2_per_mol_of_atoms": 2.47, "density_g_per_cm3": 12.81, "volume_Å3_per_atom": 17.14, "magnetic_order": "ferromagnetic", "kind_of_order_is_decided_in_this_method": false, "net_moment_μB_per_formula_unit": 0.8, "formation_energy_with_spin_orbit_eV_per_atom": 0.006, "band_gap_with_spin_orbit_eV": 0.0, "states_at_fermi_level_with_spin_orbit_per_eV_per_atom": 1.07, "dimensions_of_bonding": 3, "is_polar": false, "nearest_neighbours_Å": {"Ta–Fe": 2.73, "Ta–Nb": 2.82}, "neighbours": {"Ta1": "8 Nb (4 at 2.82 and 4 at 2.86 Å) and 6 Ta (4 at 3.24, 1 at 3.34 and 1 at 3.41 Å)", "Ta2": "4 Fe at 2.73 Å, 4 Nb at 2.85 Å and 6 Ta (1 at 2.97, 4 at 3.24 and 1 at 3.34 Å)", "Nb1": "8 Ta at 2.86 Å and 6 Nb (4 at 3.24 and 2 at 3.35 Å)", "Nb2": "8 Ta (4 at 2.82 and 4 at 2.85 Å), 1 Fe at 3.17 Å and 5 Nb (4 at 3.24 and 1 at 3.35 Å)", "Fe": "8 Ta at 2.73 Å and 2 Nb at 3.17 Å"}, "shortest_distances_of_other_pairs_Å": {"Fe–Fe": 3.24}, "lowest_mixture_of_other_formulas": [{"formula": "Ta2Nb3", "space_group": "C2/m", "share_of_atoms": 0.625, "formation_energy_eV_per_atom": -0.005, "structure_is_by_analogy": true}, {"formula": "Ta7Fe6", "space_group": "R-3m", "share_of_atoms": 0.271, "formation_energy_eV_per_atom": -0.089, "structure_is_from": "the Materials Project"}, {"formula": "Ta", "space_group": "P-42_1m", "share_of_atoms": 0.104, "formation_energy_eV_per_atom": -0.01, "lies_below_the_elements_reference": true, "structure_is_from": "the Materials Project"}], "energy_above_that_mixture_meV_per_atom": 41}, "notes_on_the_results": {"notes": ["The magnetic order is undecided, since the lowest states are too close to rank with confidence."]}, "run_times": {"relaxation_and_ground_state": ["The learned potential PET-OMat, first guess at the structure, which DFT may not use (8 atoms): 9 s on 4 vCPUs (AMD EPYC).", "r²SCAN single point, 9 runs: from 11 s (8 atoms, 64 k-points, spin-polarised) to 44 s (8 atoms, 676 k-points, spin-polarised) on 4 vCPUs (AMD EPYC), summing to 4.4 min.", "r²SCAN single point, 6 runs (spin-polarised): from 12 s (16 atoms, 128 k-points, light settings) to 37 s (32 atoms, 64 k-points, light settings) on 16 vCPUs (AMD EPYC), summing to 2.2 min.", "r²SCAN relaxation, 2 runs (8 atoms, spin-polarised): 12 s (256 k-points, 5 steps) and 19 s (676 k-points, 4 steps) on 16 vCPUs (AMD EPYC).", "r²SCAN single point (8 atoms, 256 k-points, spin-polarised, light settings): 31 s on 4 vCPUs (AMD EPYC).", "r²SCAN single point with band energies (8 atoms, 676 k-points, bands at 175 k-points, spin-polarised): 18 s on 16 vCPUs (AMD EPYC).", "r²SCAN single point with density of states (8 atoms, 243 k-points, 1,944-point k-mesh for the density of states, spin-polarised): 12 s on 16 vCPUs (AMD EPYC).", "r²SCAN+SOC single point with density of states (8 atoms, 243 k-points, 1,944-point k-mesh for the density of states): 36 s on 16 vCPUs (AMD EPYC).", "Together these used 82 vCPU-minutes."]}}